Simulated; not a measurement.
{"formula": "SrCu3O4", "space_group": "Cmmm", "property": "band gap and magnetic moments under pressure", "method": {"name": "r²SCAN, from cells of slightly less and more volume with the shape and atoms relaxed, at 0 K", "program": "dft", "known_error": "In our tests of r²SCAN on nine mostly stiff crystals without moments, the gap's dE/d ln V was on average 1.0 eV from the measured one and its dE/dP 7 meV per GPa, though a soft crystal's error per GPa can be many times that, and those tests say nothing of a magnet's slopes."}, "notes": ["The remaining notes are on the crystal's structure and ground state.", "r²SCAN can choose the wrong magnetic order, or give one to a crystal that really has none."], "caution": "Some of these results are doubtful; see the notes after them.", "values": {"gap_slope_with_pressure_meV_per_GPa": 1.0, "gap_slope_with_log_volume_eV": -0.07, "least_direct_gap_slope_with_log_volume_eV": 0.06, "log_moment_slope_with_log_volume": 0.11, "hydrostatic_bulk_modulus_GPa": 69.7}, "structure": {"cell": {"a": 5.469, "b": 10.918, "c": 3.56}, "sites": [["Sr", "2a", 0, 0, 0], ["Cu", "2c", 0.5, 0, 0.5], ["Cu", "4j", 0, 0.249, 0.5], ["O", "8q", 0.2525, 0.126, 0.5]], "relaxed_in": "r²SCAN", "starting_structure": "a calculated one, made by putting other elements into a structure from the Materials Project or the Crystallography Open Database and relaxing it with the learned potential PET-OMat"}, "ground_state": {"method": "r²SCAN", "program": "dft", "energy_above_hull_meV_per_atom": 27, "band_gap_eV": 0.65, "magnetic_order": "antiferromagnetic"}, "notes_on_the_results": {"notes": ["With 2% less and more volume (steps of 0.02 in ln V), and the shape and atoms relaxed, in the same magnetic order, the pressure changes by +1.45 and −1.34 GPa, which is a bulk modulus of 69.7 GPa. Each 1% of volume changes a by 0.10%, b by 0.09% and c by 0.81%.", "The r²SCAN gap changes by +1 meV when squeezed and by −2 meV when stretched, so dE/d ln V is −0.07 eV and dE/dP is 1.0 meV per GPa.", "The least direct gap changes by −2 meV when squeezed and by +1 meV when stretched, so its dE/d ln V is 0.06 eV and its dE/dP is −0.9 meV per GPa.", "The integral of the spin density's size, which is 0.29 μB per atom, changes by −0.22% when squeezed and by +0.21% when stretched, so d ln m/d ln V is 0.11.", "A slope of under 1 eV in the volume is within the method's error, so even its sign is unsure.", "The remaining notes are on the crystal's structure and ground state.", "Without a U, the gap in r²SCAN of a compound with moments on an open d shell can be several times too narrow."]}, "run_times": {"this_property": ["r²SCAN relaxation in a fixed cell, 6 runs (16 atoms, 240 k-points, spin-polarised): from 18 s (2 steps) to 27 s (3 steps) on 16 vCPUs (AMD EPYC), summing to 2.2 min.", "r²SCAN single point with band energies, 3 runs (16 atoms, 240 k-points, bands at 41 k-points, spin-polarised): 13 to 18 s each on 16 vCPUs (AMD EPYC), summing to 46 s.", "Together these used 48 vCPU-minutes."]}}